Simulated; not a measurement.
{"formula": "CaCuSeF", "space_group": "P4/nmm", "property": "lattice thermal conductivity", "of": {"temperature_K": 600}, "method": {"name": "the phonons' Boltzmann equation with three-phonon, four-phonon and isotope scattering, and wave-like tunnelling between branches, on forces from r²SCAN", "program": "The DFT code, phono3py 4.13 and FourPhonon 1.3, with our own scripts for the force constants", "known_error": "In our tests near 300 K, some in PBEsol, crystals that were too anharmonic for this method or had imaginary modes came out at 0.3 to 4 times the measured value."}, "notes": ["The crystal is taken as perfectly ordered, and any mixing of its elements on one kind of site, as in a solid solution, would usually lower the conductivity, and greatly if their masses differ widely.", "Wavevectors q are in the reciprocal axes of the conventional cell.", "The remaining notes are on the crystal's structure and ground state.", "r²SCAN puts Cu's and Ag's filled d levels too high, so such a compound's gap is typically 0.6 to 1.1 eV too narrow, and can close."], "caution": "Some of these results are doubtful; see the notes after them.", "structure": {"origin_choice": 2, "cell": {"a": 3.885, "c": 8.652}, "sites": [["Ca", "2c", 0.25, 0.25, 0.3488], ["Cu", "2a", 0.75, 0.25, 0], ["Se", "2c", 0.25, 0.25, 0.8177], ["F", "2b", 0.75, 0.25, 0.5]], "relaxed_in": "r²SCAN", "starting_structure": "a calculated one, made by putting other elements into a structure from the Materials Project or the Crystallography Open Database and relaxing it with the learned potential PET-OMat"}, "values": {"conductivity_W_per_m_K": null}, "ground_state": {"method": "r²SCAN", "program": "dft", "energy_above_hull_meV_per_atom": 11, "magnetic_order": "none"}, "notes_on_the_results": {"notes": ["The conductivity isn't settled, since in displacements as large as thermal motion's at 600 K the cubic forces are 33.2% of the harmonic ones, and we trust force constants of the lattice at rest only up to 30%. The fitted force constants give no imaginary phonon.", "Its phonons' widths are on average 31.5% of their frequencies, counting none as over 100%, where we trust this perturbation theory only up to 8%. Without four-phonon scattering, whose calculated rates are unsure once they are so high, the mean width would be 17.4%. The solution itself came to 0.83 W/(m K), as a mean over directions. That and the figures below may be far off, and count as no values. In our tests, crystals that were too anharmonic mostly came out at 0.4 to 0.9 times their measured conductivities, but CuI at 4 times. The force constants were fitted to the forces in 90 randomly displaced supercells, with Born charges found by perturbation theory with r²SCAN.", "By direction, the solution came to 1.00 W/(m K) in the plane of a and b, and 0.49 along c.", "The heat capacity is 2.49 MJ/(m³ K). In displacements as large as classical thermal motion's, the cubic forces are 33% of the harmonic ones. The strongest bonds set that figure, which says little of a loosely held atom. Over all the modes, most of which carry little heat, the phonons' widths are on average 31.5% of their frequencies, and would be 17.4% without four-phonon scattering. Four-phonon collisions make 38% of the scattering of those that carry the heat.", "Half of the heat is carried by phonons below 141 cm⁻¹, and nine tenths below 321, in a spectrum that reaches 431. Half is carried by free paths of over 0.98 nm, in modes that hold 5.1% of the heat capacity. Half is carried by phonons that are faster than 2.2 km/s, and half by those that live longer than 0.40 ps. These medians follow whichever modes still carry the heat, so more scattering can raise them. Those figures are of the mean over directions. In the worst one, half of the heat is carried by modes that hold 0.15% of the heat capacity, and the carriers' velocities have a median component that way of 1.9 km/s, and their lifetimes a median of 1.8 ps. In the best, those are 4.1%, 1.7 km/s and 0.38 ps.", "By frequency, in steps of 50 cm⁻¹ from zero, the shares of the heat are 29, 4, 21, 7, 14, 14, 7 and 5%. By branch, counted from the lowest at each wavevector, the first 6 carry 7, 14, 10, 0, 0 and 0%, and the other 18 together 68%.", "These are the 8 modes with the largest shares of the heat on this mesh of 1,183 wavevectors, each with its number of equivalent wavevectors, its frequency, speed and lifetime, and their joint share: branch 3 at q = (0, 0, 1/7), ×2, 24 cm⁻¹, 4.2 km/s, 14 ps, 3.8%; branch 2 at q = (1/13, 0, 1/7), ×8, 21 cm⁻¹, 2.4 km/s, 8.6 ps, 3.0%; branch 3 at q = (1/13, 0, 0), ×4, 34 cm⁻¹, 4.6 km/s, 3.3 ps, 2.7%; branch 3 at q = (1/13, 0, 1/7), ×8, 41 cm⁻¹, 4.2 km/s, 1.8 ps, 1.9%; branch 2 at q = (1/13, 1/13, 0), ×4, 29 cm⁻¹, 2.8 km/s, 6.4 ps, 1.6%; branch 2 at q = (1/13, 1/13, 1/7), ×8, 32 cm⁻¹, 2.6 km/s, 4.0 ps, 1.5%; branch 24 at q = (1/13, 0, 1/7), ×8, 370 cm⁻¹, 11 km/s, 0.24 ps, 1.2%; branch 2 at q = (1/13, 0, 0), ×4, 17 cm⁻¹, 2.6 km/s, 3.6 ps, 1.0%. The modes nearest Γ also stand for the longer waves that the mesh misses, so their shares, and those of the lowest frequencies, depend on the mesh. The four-phonon rates are sampled at random, so the lifetime and share of a mode that is scattered mostly that way can be far off.", "It would be 56% higher without four-phonon scattering, the same with one isotope of each element, and the same by relaxation times, which treat every collision as resisting the flow. Tunnelling between modes gives 35% of it, or 0.29 W/(m K), which is left out of the shares of the heat above. Our own correction for the longest sound waves, which phono3py's mesh samples poorly, gives 5% of the conductivity. In grains of 100 nm, whose walls scatter every phonon, it is 0.80 W/(m K), or 96% as much. That includes 0.29 W/(m K) of tunnelling, which was calculated again with the walls' scattering added to the modes' widths. Of the heat in those grains, tunnelling aside, half is carried below 145 cm⁻¹ and nine tenths below 325, and the lowest three branches carry 29%. With tunnelling, the conductivity within such a grain is 0.98 W/(m K) along a, 0.98 along b and 0.46 along c. Tunnelling isn't calculated again for the mean values without four-phonon scattering and with one isotope of each element, but is held at 0.29 W/(m K).", "By the fitted force constants, the lowest optical mode at Γ is 70 cm⁻¹, moving the atoms mostly perpendicular to c, with 60% of its kinetic energy on Cu and 37% on Se; and the lowest mode of the waves that double the cell, at Z, is 43 cm⁻¹, moving the atoms mostly perpendicular to c, with 67% of its kinetic energy on Cu and 32% on Se. A mode can be low because its atoms are heavy, so these shares needn't show which atom is held most loosely.", "At 600 K its phonons are strongly damped. Heat then also shifts their frequencies, which is left out, and can change the value by a third or more.", "A separate calculation of its harmonic spectrum, by frozen waves, found no imaginary mode at its own wavevectors."]}, "run_times": {"this_property": ["Drawing of randomly displaced supercells: 1 s on 4 vCPUs (Intel Xeon).", "r²SCAN single point, 80 runs: from 13 s (24 atoms, 12 k-points) to 32 s (40 atoms, 10 k-points) on 4 vCPUs (AMD EPYC), summing to 30 min.", "r²SCAN single point, 14 runs: from 9 s (40 atoms, 12 k-points) to 20 s (40 atoms, 3×3×3 k-mesh) on 16 vCPUs (AMD EPYC), summing to 3.1 min.", "r²SCAN DFPT permittivity and Born charges with their ground state (8 atoms, 100 k-points, 324-point k-mesh for the density and further k-points of its own for the field's response): 41 s on 4 vCPUs (AMD EPYC).", "phono3py and FourPhonon, phonon Boltzmann transport with three-phonon scattering and randomly sampled four-phonon processes, after a fit of force constants to given forces (8 atoms, 1,183 three-phonon q-points): 2.1 min on 16 vCPUs (Intel Xeon).", "Together these used 3.4 vCPU-hours."]}}